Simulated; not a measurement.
{"formula": "Ag3(NO3)2(SCN)", "space_group": "P-1", "property": "band gap under pressure", "method": {"name": "r²SCAN, from cells of slightly less and more volume with the shape and atoms relaxed, at 0 K", "program": "dft", "known_error": "In our tests of r²SCAN on nine mostly stiff crystals without moments, the gap's dE/d ln V was on average 1.0 eV from the measured one and its dE/dP 7 meV per GPa, though a soft crystal's error per GPa can be many times that."}, "notes": ["The remaining notes are on the crystal's structure and ground state.", "r²SCAN puts Cu's and Ag's filled d levels too high, so such a compound's gap is typically 0.8 to 1.5 eV too narrow, and can close."], "caution": "Some of these results are doubtful; see the notes after them.", "values": {"gap_slope_with_pressure_meV_per_GPa": -55.2, "gap_slope_with_log_volume_eV": 1.63, "least_direct_gap_slope_with_log_volume_eV": 0.36, "hydrostatic_bulk_modulus_GPa": 29.5}, "structure": {"cell": {"a": 6.287, "b": 7.959, "c": 8.075, "alpha": 105.9, "beta": 93.64, "gamma": 91.57}, "sites": [["Ag", "1a", 0, 0, 0], ["Ag", "1d", 0.5, 0, 0], ["Ag", "2i", 0.0471, 0.648, 0.3143], ["Ag", "2i", 0.4502, 0.2728, 0.6342], ["C", "2i", 0.2748, 0.6073, 0.9388], ["N", "2i", 0.1711, 0.942, 0.6335], ["N", "2i", 0.265, 0.4851, 0.8179], ["N", "2i", 0.316, 0.3178, 0.2837], ["S", "2i", 0.2808, 0.7786, 0.1089], ["O", "2i", 0.0731, 0.8006, 0.6202], ["O", "2i", 0.1924, 0.0582, 0.7772], ["O", "2i", 0.2502, 0.9736, 0.5062], ["O", "2i", 0.2423, 0.3009, 0.1332], ["O", "2i", 0.2793, 0.4499, 0.4044], ["O", "2i", 0.4299, 0.2026, 0.3189]], "relaxed_in": "r²SCAN", "starting_structure": "a measured one from the Crystallography Open Database"}, "ground_state": {"method": "r²SCAN", "program": "dft", "energy_above_hull_meV_per_atom": 654, "band_gap_eV": 2.31, "magnetic_order": "none"}, "notes_on_the_results": {"notes": ["With 2% less and more volume (steps of 0.02 in ln V), and the shape and atoms relaxed, the pressure changes by +0.65 and −0.53 GPa, which is a bulk modulus of 29.5 GPa. Each 1% of volume changes a by 0.39%, b by 0.46% and c by 0.38%, and the angles too.", "The r²SCAN gap changes by −35 meV when squeezed and by +30 meV when stretched, so dE/d ln V is 1.63 eV and dE/dP is −55.2 meV per GPa.", "The least direct gap changes by −11 meV when squeezed and by +3 meV when stretched, so its dE/d ln V is 0.36 eV and its dE/dP is −12.3 meV per GPa. The two sides differ, so that slope is rough.", "A slope of under 1 eV in the volume is within the method's error, so even its sign is unsure."]}, "run_times": {"this_property": ["r²SCAN relaxation in a fixed cell, 11 runs (28 atoms, 96 k-points): from 34 s to 2.4 min (both of those: 7 steps) on 16 vCPUs, summing to 18 min.", "r²SCAN single point with band energies, 3 runs (28 atoms, 24 k-points, bands at 54 k-points): 7 to 21 s each on 16 vCPUs, summing to 35 s.", "Together these used 4.9 vCPU-hours."]}}